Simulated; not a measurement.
{"material": "TaSn₂ on 6H-SiC(0001)", "family": "contacts to silicon carbide", "design": {"semiconductor": "6H-SiC", "face": "(0001)", "contact": "TaSn2"}, "name": "TaSn₂ on 6H-SiC(0001)", "semiconductor": "6H-SiC", "semiconductor_face": "(0001)", "contact": "TaSn2", "contact_structure": "relaxed from COD 1527604", "contact_space_group": "Fddd", "spin": "none, so any magnetic order is left out", "terminating_element": null, "segregated_element": null, "method": "Periodic cells of alternating semiconductor and contact, each with two interfaces and its own orientation of the contact, which takes the strain. The learned potential PET-MAD chose each cell's endings and arrangement. Our DFT code then relaxed all but the semiconductor's middle in r²SCAN (PAW, 480 eV). A barrier joins r²SCAN's Fermi level to the bulk's HSE06 band edges through the electrostatic potential in that middle, with spin–orbit coupling in the valence edge. It is the named face's, and the interface energy is the mean of that face's and the opposite one's. The interface energy is against the bulk semiconductor and the strained contact, whose strain energy is the learned potential's, at the chemical potentials given, which are in the middle of any range that is left free, and against the pure element for any added atoms. That with no reservoir has each cell at the potentials that favour it least, of those that the two crystals allow. A relaxation has settled once its forces are under 0.12 eV/Å and the next step promises under 0.03 eV, or once they are under 0.35 eV/Å and two steps have gained under 0.03 eV.", "check_against_measurements": {"summary": "This method failed its comparison with measurements on such contacts. Against 8 published barriers of cleanly laid or reacted contacts on bare 6H-SiC, it was 0.39 eV off (root mean square), and 0.18 eV too high on average. Seven more, on oxygen-covered 3C-SiC, were 0.71 eV too low. Over all 15, the difference between two contacts was 0.51 eV off, which is worse than the 0.41 eV of predicting none, and had the right sign in only 12 of 23 pairs that differ by 0.2 eV or more. Most compounds, and interface energies, are unchecked. The calculated gaps are 0.11 to 0.14 eV under the measured ones in Hara's thesis (Kyoto University). So these values are this method's, and aren't known to be a real contact's.", "properties": {}}, "notes": ["with one cell, the barrier is that of the arrangement found, and another search could give a different one", "on this polar face the barrier is rough, as the potential's slope in the semiconductor's middle is followed in a straight line to the face", "every interface is clean and at 0 K; the search lets the outer 3 to 4 Å of each crystal mix, which for a reactive metal can take up most or all of the contact, as that may be only 11 Å thick", "the search is short and can miss the lowest arrangement, and the barriers have no image lowering or band bending", "the k-mesh is shifted to leave out the zone's centre, so states at a band's very edge aren't sampled; a negative barrier means that the Fermi level lies in the band, and its size is rough", "VASP supplied the band edges' small steps from the k-mesh to the true extrema, and the spin–orbit shift", "the search could add or remove outer atoms, so the element that meets the contact needn't be the one that usually ends this face"], "electron_barrier_eV": 0.92, "hole_barrier_eV": 1.99, "hse06_band_gap_eV": 2.91, "interface_energy_J_per_m2": 1.51, "interface_energy_with_no_reservoir_J_per_m2": 1.75, "values_are": "means over the cells", "cells_without_a_result": 0, "barrier_standard_error_eV": 0.27, "barrier_standard_error_is": "from the 0.27 eV by which such a contact's cells usually scatter", "chemical_potentials_against_the_elements_eV": {"Si": -0.36, "C": -0.36, "Ta": -0.11, "Sn": -0.06}, "cells": [{"contact_face": "(001)", "contact_strains_percent": [-6.0, -6.1], "area_angstrom2": 24.6, "formula": "C24Si26Sn16Ta8", "electron_barrier_eV": 0.92, "hole_barrier_eV": 1.99, "interface_energy_J_per_m2": 1.51, "rough_electron_barrier_at_the_opposite_face_eV": 2.03, "k_mesh": [6, 6, 1], "largest_force_eV_per_angstrom": 0.09, "relaxation_settled": true, "thickest_mixed_layer_angstrom": 0.0, "contact_atoms": 24, "contact_atoms_over_3.6_angstrom_from_the_semiconductors": 18, "structure_from_the_learned_potential": {"lattice_angstrom": [[0.0, 5.329, 0.0], [-4.615, -2.664, 0.0], [-1.565, -2.661, 42.093]], "species": ["Sn", "Ta", "Ta", "Sn", "Si", "Si", "C", "C", "C", "Si", "Si", "Si", "C", "C", "C", "Si", "Si", "Si", "C", "C", "C", "Si", "Si", "Si", "C", "C", "C", "Si", "Si", "Si", "C", "C", "C", "Si", "Si", "Si", "C", "C", "C", "Si", "Si", "Si", "C", "C", "C", "Si", "Si", "Si", "C", "C", "C", "Si", "Si", "Si", "Sn", "Sn", "Sn", "Ta", "Ta", "Sn", "Sn", "Sn", "Sn", "Ta", "Ta", "Sn", "Sn", "Sn", "Sn", "Ta", "Ta", "Sn", "Sn", "Sn"], "cartesian_positions_angstrom": [[-0.768, 3.111, -12.761], [-0.749, 0.446, -11.627], [-3.066, -0.871, -11.659], [-3.047, 1.792, -10.215], [-1.348, 4.153, -9.684], [-0.159, 2.08, -9.68], [-3.073, 1.779, -7.898], [-1.54, 4.433, -7.836], [-0.007, 1.779, -7.834], [-4.601, 2.659, -7.263], [-3.074, 0.016, -7.263], [-1.556, 2.655, -7.216], [-3.077, 0.004, -5.353], [0.003, -0.002, -5.353], [-1.545, 2.661, -5.331], [0.002, 1.775, -4.725], [-1.539, 4.443, -4.725], [-3.08, 1.774, -4.718], [0.0, 1.776, -2.831], [-1.538, 4.441, -2.831], [-3.077, 1.776, -2.831], [-1.538, 0.888, -2.204], [-3.077, -1.776, -2.204], [0.0, 3.553, -2.204], [-1.538, 0.888, -0.317], [-3.077, -1.776, -0.317], [0.0, 3.553, -0.317], [-3.077, 0.0, 0.314], [0.0, 0.0, 0.314], [-1.538, 2.664, 0.314], [-3.077, 0.0, 2.206], [0.0, 0.0, 2.206], [-1.538, 2.664, 2.206], [-1.538, 0.888, 2.831], [-3.077, -1.776, 2.831], [0.0, 3.553, 2.831], [-1.54, 0.888, 4.724], [-3.076, -1.776, 4.725], [0.0, 3.554, 4.724], [-0.001, 1.777, 5.341], [-1.538, 4.441, 5.346], [-3.077, 1.777, 5.346], [-4.615, -0.886, 7.238], [-3.075, 1.778, 7.246], [-1.538, 4.442, 7.246], [-4.614, 2.674, 7.861], [-3.083, -0.003, 7.862], [-1.531, 2.663, 7.867], [-4.614, -2.647, 9.765], [-3.09, -0.007, 9.767], [-1.532, 2.662, 9.776], [-3.084, 1.77, 10.346], [-1.533, 4.453, 10.346], [-4.62, -0.884, 10.488], [-3.034, 1.858, 12.915], [-1.584, 4.368, 12.917], [-4.619, -0.879, 14.368], [-2.31, 0.449, 15.32], [-4.615, 1.784, 15.354], [-2.305, 3.116, 16.385], [-3.85, 0.454, 17.855], [-0.769, 0.446, 17.859], [-2.311, 3.117, 19.374], [-0.004, 1.782, 20.332], [-2.314, 0.453, 20.404], [-0.008, 4.447, 21.37], [-3.085, -0.882, 22.878], [-1.544, 1.785, 22.881], [-0.007, 4.451, 24.397], [-2.315, 3.118, 25.363], [-0.008, 1.786, 25.427], [-2.314, 0.455, 26.373], [-3.863, -2.19, 27.919], [-0.769, 3.096, 27.926]]}, "structure_relaxed_in_r2scan": {"lattice_angstrom": [[0.0, 5.329, 0.0], [-4.615, -2.664, 0.0], [-1.562, -2.651, 42.077]], "species": ["Sn", "Ta", "Ta", "Sn", "Si", "Si", "C", "C", "C", "Si", "Si", "Si", "C", "C", "C", "Si", "Si", "Si", "C", "C", "C", "Si", "Si", "Si", "C", "C", "C", "Si", "Si", "Si", "C", "C", "C", "Si", "Si", "Si", "C", "C", "C", "Si", "Si", "Si", "C", "C", "C", "Si", "Si", "Si", "C", "C", "C", "Si", "Si", "Si", "Sn", "Sn", "Sn", "Ta", "Ta", "Sn", "Sn", "Sn", "Sn", "Ta", "Ta", "Sn", "Sn", "Sn", "Sn", "Ta", "Ta", "Sn", "Sn", "Sn"], "cartesian_positions_angstrom": [[-0.77, 3.109, -12.674], [-0.756, 0.442, -11.628], [-3.072, -0.875, -11.661], [-3.063, 1.785, -10.203], [-1.356, 4.16, -9.682], [-0.174, 2.062, -9.682], [-3.072, 1.781, -7.888], [-1.54, 4.437, -7.839], [-0.005, 1.778, -7.839], [-4.6, 2.661, -7.258], [-3.074, 0.016, -7.26], [-1.554, 2.657, -7.215], [-3.079, 0.004, -5.351], [0.004, -0.003, -5.349], [-1.542, 2.664, -5.327], [0.002, 1.773, -4.726], [-1.54, 4.446, -4.726], [-3.079, 1.774, -4.72], [0.0, 1.776, -2.831], [-1.538, 4.441, -2.831], [-3.077, 1.776, -2.831], [-1.538, 0.888, -2.204], [-3.077, -1.776, -2.204], [0.0, 3.553, -2.204], [-1.538, 0.888, -0.317], [-3.077, -1.776, -0.317], [0.0, 3.553, -0.317], [-3.077, 0.0, 0.314], [0.0, 0.0, 0.314], [-1.538, 2.664, 0.314], [-3.077, 0.0, 2.206], [0.0, 0.0, 2.206], [-1.538, 2.664, 2.206], [-1.538, 0.888, 2.831], [-3.077, -1.776, 2.831], [0.0, 3.553, 2.831], [-1.536, 0.886, 4.726], [-3.073, -1.777, 4.726], [0.003, 3.551, 4.725], [0.002, 1.774, 5.343], [-1.534, 4.438, 5.348], [-3.073, 1.775, 5.346], [-4.613, -0.892, 7.236], [-3.07, 1.773, 7.244], [-1.534, 4.439, 7.245], [-4.608, 2.669, 7.866], [-3.081, -0.008, 7.865], [-1.527, 2.659, 7.872], [-4.609, -2.654, 9.769], [-3.089, -0.014, 9.767], [-1.527, 2.659, 9.785], [-3.08, 1.765, 10.345], [-1.534, 4.45, 10.345], [-4.614, -0.893, 10.512], [-3.07, 1.85, 12.919], [-1.608, 4.399, 12.92], [-4.674, -0.855, 14.181], [-2.36, 0.447, 15.293], [-4.646, 1.818, 15.359], [-2.325, 3.117, 16.336], [-3.885, 0.46, 17.835], [-0.79, 0.465, 17.836], [-2.333, 3.122, 19.347], [-0.024, 1.791, 20.308], [-2.331, 0.458, 20.391], [-0.023, 4.455, 21.324], [-3.088, -0.878, 22.854], [-1.572, 1.795, 22.854], [-0.018, 4.454, 24.388], [-2.328, 3.126, 25.3], [-0.023, 1.788, 25.439], [-2.332, 0.46, 26.395], [-3.872, -2.191, 27.9], [-0.78, 3.114, 27.899]]}}], "notes_on_the_results": {"notes": ["the search could add or remove atoms at the chemical potentials given, as if from a reservoir, and the interface energy includes what that gained; had the two crystals been their only source, with pure elements left over, the same cells would give 1.75 J/m², or less if those elements reacted in turn"]}, "run_times": ["structure search with the learned potential PET-MAD (74 atoms): 559 s on 16 vCPUs (AMD EPYC).", "r²SCAN relaxation in our DFT code (74 atoms): 153 s on 16 vCPUs (Intel Xeon).", "r²SCAN single point in our DFT code (74 atoms): 346 s on 16 vCPUs (Intel Xeon)."]}